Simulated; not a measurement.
{"formula": "Rb2PuO5", "space_group": "P4/mmm", "property": "a calculation that gave no result", "of": {"calculation": "a metal's optical spectrum", "settings": {"wavelength": 633, "thickness": 10, "windows": true}}, "method": {"name": "a metal's optical spectrum, for the crystal as relaxed in r²SCAN", "program": "dft"}, "notes": ["The remaining notes are on the crystal's structure and ground state.", "A partly filled 5f shell has several states in r²SCAN, and a calculation can end in one that is up to 0.1 eV per atom above the lowest, with another gap and another ranking of the magnetic orders.", "r²SCAN can give a metal moments that are too large, or that the real one lacks, and can choose the wrong order."], "caution": "The crystal's structure or ground state is in some doubt; see the notes after the results.", "structure": {"cell": {"a": 6.246, "c": 4.308}, "sites": [["Rb", "2e", 0, 0.5, 0.5], ["Pu", "1a", 0, 0, 0], ["O", "1b", 0, 0, 0.5], ["O", "4j", 0.2109, 0.2109, 0]], "relaxed_in": "r²SCAN", "starting_structure": "a calculated one from the Alexandria database"}, "ground_state": {"method": "r²SCAN", "program": "dft", "energy_above_hull_meV_per_atom": 84, "magnetic_order": "ferromagnetic", "kind_of_order_is_decided_in_this_method": false}, "notes_on_the_results": {"notes": ["The electrons settled in another state when the spectrum was calculated.", "The remaining notes are on the crystal's structure and ground state.", "The ground state's moments on plutonium are the spins alone, without the orbital moments that spin–orbit coupling brings. The real moments on plutonium, and their order, may be quite different, or they may vanish.", "The magnetic order is undecided, since the lowest states are too close to rank with confidence.", "r²SCAN puts the filled 5f levels of plutonium too high and the empty ones too low, which can close a gap, and then makes its magnetic order unreliable. Such salts are usually insulators, so the real crystal may well have a gap."]}, "run_times": {"this_calculation": ["r²SCAN single point with independent-particle optics (8 atoms, 504 k-points, 61 empty bands, k·p interpolation between the k-points, spin-polarised): 11 min on 4 vCPUs (Intel Xeon)."]}}